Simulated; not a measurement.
{"formula": "Ag2MgInF7", "space_group": "Imma", "property": "band gap under pressure", "method": {"name": "r²SCAN, from cells of slightly less and more volume with the shape and atoms relaxed, at 0 K", "program": "dft", "known_error": "In our tests of r²SCAN on nine mostly stiff crystals without moments, the gap's dE/d ln V was on average 1.0 eV from the measured one and its dE/dP 7 meV per GPa, though a soft crystal's error per GPa can be many times that."}, "notes": ["The remaining notes are on the crystal's structure and ground state.", "r²SCAN puts Cu's and Ag's filled d levels too high, so such a compound's gap is typically 1 to 2 eV too narrow, and can close."], "structure": {"cell": {"a": 7.466, "b": 10.582, "c": 7.803}, "sites": [["Ag", "4a", 0, 0, 0], ["Ag", "4c", 0.25, 0.25, 0.25], ["Mg", "4d", 0.25, 0.25, 0.75], ["In", "4b", 0, 0, 0.5], ["F", "4e", 0, 0.25, 0.8153], ["F", "8h", 0, 0.1012, 0.269], ["F", "16j", 0.2073, 0.1191, 0.5709]], "relaxed_in": "r²SCAN", "starting_structure": "a calculated one from the Materials Cloud three-dimensional crystals database, as copied in the data set Massive Atomic Diversity"}, "values": {"gap_slope_with_pressure_meV_per_GPa": -32.8, "gap_slope_with_log_volume_eV": 2.36, "least_direct_gap_slope_with_log_volume_eV": 2.35, "hydrostatic_bulk_modulus_GPa": 72.1}, "ground_state": {"method": "r²SCAN", "program": "dft", "energy_above_hull_meV_per_atom": 9, "band_gap_eV": 1.87, "magnetic_order": "none"}, "notes_on_the_results": {"notes": ["With 2% less and more volume (steps of 0.02 in ln V), and the shape and atoms relaxed, the pressure changes by +1.52 and −1.37 GPa, which is a bulk modulus of 72.1 GPa. Each 1% of volume changes a by 0.16%, b by 0.29% and c by 0.55%.", "The r²SCAN gap changes by −46 meV when squeezed and by +49 meV when stretched, so dE/d ln V is 2.36 eV and dE/dP is −32.8 meV per GPa.", "The least direct gap changes by −45 meV when squeezed and by +49 meV when stretched, so its dE/d ln V is 2.35 eV and its dE/dP is −32.6 meV per GPa."]}, "run_times": {"this_property": ["r²SCAN relaxation in a fixed cell, 6 runs (22 atoms, 5×5×5 k-mesh): from 13 s (2 steps) to 19 s (4 steps) on 16 vCPUs (AMD EPYC), summing to 90 s.", "r²SCAN single point with band energies, 3 runs (22 atoms, 3×3×3 k-mesh, bands at 20 k-points): 13 to 14 s each on 4 vCPUs (AMD EPYC), summing to 40 s.", "Together these used 27 vCPU-minutes."]}}